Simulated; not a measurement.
{"formula": "AgInTe2", "space_group": "I-42d", "property": "point defect", "of": {"defect": "Te on In's site"}, "method": {"name": "HSE06 supercell at one k-point, with the atoms held where r²SCAN+rVV10 left them after a search in PBEsol, and corrected for its size", "program": "VASP 6.6.1, with our DFT code for the band gap and the permittivities, and pydefect 0.10.1 for the correction", "known_error": "This sort of defect wasn't checked systematically, but donors' levels deeper than 0.1 eV were 0.3 eV from measured ones on average, and anion vacancies' 0.5 eV."}, "notes": ["Charges from +3 to −1 were calculated, in a supercell of 48 atoms whose images lie 12.1 Å apart. There, at one mean-value k-point, away from Γ, VASP relaxed 17 defect structures with PBEsol, and then, with r²SCAN+rVV10, the best at each charge that the defect held. A relaxation stops, often at its first step in the second functional, once it is predicted to gain under 4 meV more in the first or 8 meV in the second, and that gain is counted. One that runs out of steps may have up to 50 meV left. The size correction (after Kumagai and Oba) uses a static permittivity of 11.9 to 12.6 by axis.", "Only the nearest neighbours are listed, so longer bonds may be left out.", "The remaining notes are on the crystal's structure and ground state.", "r²SCAN+rVV10 puts Cu's and Ag's filled d levels too high, so such a compound's gap is typically 0.6 to 1.1 eV too narrow, and can close.", "With spin–orbit coupling a gap in r²SCAN+rVV10 is usually too narrow, so it needn't be nearer the real one than the gap without."], "caution": "Some of these results are doubtful; see the notes after them.", "values": {"host_band_gap_eV": 0.99, "stable_charges": [1, 0, -1], "transition_levels": [{"charges": "+1/0", "above_valence_band_eV": 0.41, "below_conduction_band_eV": 0.58}, {"charges": "0/-1", "above_valence_band_eV": 0.62, "below_conduction_band_eV": 0.37}]}, "structure": {"cell": {"a": 6.476, "c": 12.758}, "sites": [["Ag", "4a", 0, 0, 0], ["In", "4b", 0, 0, 0.5], ["Te", "8d", 0.2457, 0.25, 0.125]], "relaxed_in": "r²SCAN+rVV10", "starting_structure": "a measured one from the Crystallography Open Database"}, "ground_state": {"method": "r²SCAN+rVV10", "program": "our DFT code", "energy_above_hull_meV_per_atom": 0, "magnetic_order": "none"}, "notes_on_the_results": {"notes": ["VASP then ran HSE06 on three of the defect's structures and on the perfect cell, with the atoms held. Those are the states that were stable in r²SCAN or might become so, and the hybrid hasn't tested any other charge. The valence-band top is the perfect cell's highest level, moved by r²SCAN's step from its k-point to the true top, and the gap of 1.0 eV is HSE06's by our DFT code. These values leave out spin–orbit coupling, which narrows the ground state's gap by 0.19 eV.", "As the Fermi level rises through the gap, the defect's charge goes from +1 to 0, then −1. (+1/0) lies 0.41 eV above the valence-band top and 0.58 eV below the conduction-band bottom. (0/−1) lies 0.62 eV above the valence-band top and 0.37 eV below the conduction-band bottom.", "Counting from the valence-band top, the study from r²SCAN+rVV10's energies, in the same gap, has (+1/0) at 0.35 eV; (0/−1) at 0.64 eV.", "At a charge of +1, it has 4 Te at 2.95 Å, where In had 4 Te at 2.81 Å. At a charge of 0, with one unpaired electron and 79% of the atoms' spin on two Te, it has 4 Te at 2.93 to 3.39 Å, where In had 4 Te at 2.81 Å, and lies 0.7 Å off the site. At a charge of −1, it has 3 Te at 2.92 to 2.98 Å, where In had 4 Te at 2.81 Å, and lies 1.1 Å off the site.", "Not every starting structure settled in the search for a distortion that traps an electron at a charge of +1, so a lower state at a charge of 0 may have been missed.", "The charge 0 is stable by only 0.11 eV, which is within this method's error, so it may not be stable at all."]}, "run_times": {"this_property": ["Our DFT code, r²SCAN single point, 2 runs (8 atoms): 7 s (32 k-points) and 9 s (147 k-points) on 4 vCPUs (Intel Xeon 6975P-C).", "Our DFT code, r²SCAN single point with band energies, 3 runs (8 atoms): from 8 s (5×5×5 k-mesh, bands at 3 k-points) to 17 s (5×5×5 k-mesh, bands at 61 k-points) on 4 vCPUs, summing to 37 s.", "Our DFT code, HSE06 single point, 2 runs (8 atoms, 75 k-points): 43 to 45 s each on 16 vCPUs (AMD EPYC).", "Our DFT code, r²SCAN DFPT Γ-point phonons, permittivity and Born charges with their ground state (8 atoms, 147 k-points, 147-point k-mesh for the density and further k-points of its own for the field's response): 68 s on 16 vCPUs (AMD EPYC).", "pydefect, finite-size charge corrections, 27 runs: 2 to 4 s each on 4 vCPUs, summing to 68 s.", "Its runs, timed or not, include those on the perfect crystal, and the semilocal search for the defect's structures."]}}